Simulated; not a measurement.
{"formula": "CuMn3(PO4)4", "space_group": "Pm", "property": "magnetic moments under pressure", "method": {"name": "r²SCAN+U (U = 1.7 eV on Mn), from cells of slightly less and more volume with the shape and atoms relaxed, at 0 K", "program": "dft", "known_error": "In our tests of r²SCAN on three strongly magnetic metals, the net moment's fall with pressure was within 12% of the measured one in two of them, but three times too small in YFe₂, and in 29 crystals whose d ln m/d ln V was 1 or more, another meta-GGA found no magnetic order in half, and typically differed by a factor of two in the rest."}, "notes": ["The remaining notes are on the crystal's structure and ground state.", "r²SCAN binds monovalent Cu in oxides too weakly against divalent Cu and the metal, by about 0.1 eV for each Cu atom in our test against measurement. So it makes Cu₂O unstable against CuO and Cu, though the real one is stable.", "r²SCAN+U can choose the wrong magnetic order, or give one to a crystal that really has none."], "caution": "The crystal's structure or ground state is in some doubt; see the notes after the results.", "values": {"log_moment_slope_with_log_volume": 0.25, "hydrostatic_bulk_modulus_GPa": 64.5}, "structure": {"cell": {"a": 4.756, "b": 5.838, "c": 9.628, "beta": 89.99}, "sites": [["Cu", "1a", -0.0181, 0, 0.0122], ["Mn", "1a", 0.3346, 0, 0.5082], ["Mn", "1b", 0.4799, 0.5, 0.0684], ["Mn", "1b", 0.8304, 0.5, 0.5721], ["P", "1a", 0.5107, 0, 0.1964], ["P", "1a", 0.8018, 0, 0.6986], ["P", "1b", 0.3009, 0.5, 0.3827], ["P", "1b", 1.0217, 0.5, 0.8855], ["O", "1a", 0.118, 0, 0.6699], ["O", "1a", 0.1951, 0, 0.1776], ["O", "1a", 0.5717, 0, 0.3534], ["O", "1a", 0.748, 0, 0.8524], ["O", "1b", 0.066, 0.5, 0.7278], ["O", "1b", 0.2484, 0.5, 0.2269], ["O", "1b", 0.6175, 0.5, 0.4088], ["O", "1b", 0.7045, 0.5, 0.91], ["O", "2c", 0.1761, 0.2965, 0.956], ["O", "2c", 0.1512, 0.2955, 0.4552], ["O", "2c", 0.6613, 0.2068, 0.1258], ["O", "2c", 0.6514, 0.2041, 0.6235]], "relaxed_in": "r²SCAN+U (U = 1.7 eV on Mn)", "starting_structure": "a calculated one from the Materials Project"}, "ground_state": {"method": "r²SCAN+U", "program": "dft", "energy_above_hull_meV_per_atom": 32, "magnetic_order": "ferrimagnetic", "kind_of_order_is_decided_in_this_method": false}, "notes_on_the_results": {"notes": ["With 2% less and more volume (steps of 0.02 in ln V), and the shape and atoms relaxed, in the same magnetic order, the pressure changes by +1.36 and −1.22 GPa, which is a bulk modulus of 64.5 GPa. Each 1% of volume changes a by 0.36%, b by 0.33% and c by 0.30%, and the angles too.", "The integral of the spin density's size, which is 0.57 μB per atom, changes by −0.48% when squeezed and by +0.51% when stretched, so d ln m/d ln V is 0.25. The net moment doesn't change.", "The remaining notes are on the crystal's structure and ground state.", "The magnetic order is undecided, since the lowest states are too close to rank with confidence.", "Against the structure on which the magnetic orders were first compared, the lowest one's relaxation shifts atoms by up to 0.12 Å.", "The crystal comes out as a metal with its U, which suits insulators: a U favours moments, and an order of charges or orbitals that would open a gap can be missed."]}, "run_times": {"this_property": ["r²SCAN+U relaxation in a fixed cell, 7 runs (24 atoms, 336 k-points, spin-polarised): from 2.2 min (4 steps) to 4.0 min (6 steps) on 16 vCPUs (AMD EPYC), summing to 22 min."]}}